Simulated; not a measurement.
{"material": "amorphous SiO₂/largely crystalline HfO₂ with an oxide layer of 75% Ac and 25% Sr", "family": "dipole layers between amorphous silica and largely crystalline hafnia", "design": {"dopant": "Ac", "codopant": "Sr", "share": 25}, "added_cations_1e14_per_cm2": {"Ac": 5.44, "Sr": 1.81}, "method": "Learned potentials made this structure. NEP89 quenched the two films, and PET-MAD relaxed them, and then, with every mass set to 25 u, melted the middle of the stack at 5000 K, held it at 3200 K for 4.5 ps, cooled it to 1400 K in 9 ps and then to 100 K, and relaxed it. r²SCAN at 500 eV (PAW, Γ point, dipole correction) then relaxed it for up to 12 steps, towards 0.12 eV/Å. Atoms tagged 0 stayed where the potentials put them, and those tagged 2 moved as one body. The undoped stacks' and crystalline oxides' values were calculated beforehand in the DFT code, with the same PAW files. A threshold shift is the vacuum step of a blank, which is the same stack with a layer of HfO₂, less this stack's.", "check_against_measurements": "This method missed its check: for six elements, differences between mean shifts were 0.32 V off, where 0.25 was allowed and predicting no change gives 0.44. That supports a large change's direction, and not its size. The other quantities are unchecked. No measured shift was compared for Ac. Measured with Sr alone, in other stacks: the most negative of five caps of unknown dose (Kirsch et al., Applied Physics Letters, 2008), whose shifts were 0.25 to 0.6 V in size (Sivasubramani et al., VLSI Symposium 2007).", "limits": "There is no silicon channel, gate metal or fixed charge, and the layer was put at the interface by hand. The potentials have no explicit long-range electrostatics. PET-MAD's energies favour large dipoles more than r²SCAN's do, so it probably exaggerates differences between layers. The slab's free faces can set its gap. The melt's height is fixed by an assumed volume for each oxide, which the added thickness mostly repeats.", "note": "This is one small glass. Its step scatters from glass to glass by 0.6 to 1.2 V, depending on the layer, so only the mean of many is a prediction. A state's shares are as the DFT code divides it among the atoms, and another division would give other shares.", "zero_of_the_shifts": "The blank only adds HfO₂ to HfO₂, which should shift nothing, yet its vacuum step lies 0.26 ± 0.05 V from that of the stack with no layer, for an unknown cause. So the zero of these shifts is unsure by about that much, and those from the blank were mostly more negative than the measured ones.", "threshold_shift_of_all_cells_V": {"mean": -0.721, "standard_error": 0.079, "cells": 128, "mean_from_the_stack_with_no_layer": -0.456}, "r2SCAN": {"vacuum_step_hafnia_less_silica_eV": -0.684, "slab_gap_eV": 4.248, "highest_filled_state_shares": {"Si": 0.0, "O": 0.93, "Hf": 0.05, "Sr": 0.0, "Ac": 0.01}, "lowest_empty_state_shares": {"Si": 0.09, "O": 0.57, "Hf": 0.23, "Sr": 0.03, "Ac": 0.08}, "threshold_shift_V": -0.843, "largest_force_left_eV_per_angstrom": 0.085, "dopants": {"Ac": {"effective_coordination_number": 6.0, "oxygen_bond_angstrom": 2.538, "share_of_its_oxygens_on_Si": 0.45, "share_of_its_oxygens_on_Hf": 0.68}, "Sr": {"effective_coordination_number": 6.36, "oxygen_bond_angstrom": 2.6, "share_of_its_oxygens_on_Si": 0.79, "share_of_its_oxygens_on_Hf": 0.57}}, "Si_O_Si_bridges": 38, "oxygens_on_one_Si": 19, "O_O_bonds": 0}, "structure_from_the_learned_potentials": {"cell_angstrom": [10.5, 10.5, 30.0], "elements": "Si Si O O Si O Si O Si Si O O O O O O Si O O Si O O Si O O O O O Si O O O O Si O O Si Si O O Si O Si Si O O Si Si O O O O O O Si O O O O O O O Si O O Si O Si Si O O Si O O O Hf Hf O Hf Hf O Hf Hf O O O O O O Hf O O O O O O O O O Hf Hf O O O Hf Hf O O O Hf O O O O Hf O Hf O O Hf Hf O Hf Hf Hf Hf O O O O O Hf O Hf O O O O O Hf O O O Hf O O Sr O Ac Ac O O Sr O O O O O Ac Ac Ac O Ac", "tags": "1010111100011110001000011011000000011001111000111010100111000110000100011122122211121221221112212221211211121222212111221211212111222211212111221111111111111111111", "positions_angstrom": [[9.396, 8.064, 12.939], [3.743, 7.962, 6.428], [5.209, 1.7, 16.381], [6.683, 7.696, 8.323], [4.391, 9.629, 12.146], [1.256, 7.893, 9.695], [7.115, 2.717, 13.538], [2.682, 5.617, 9.507], [7.82, 4.75, 7.481], [2.595, 2.684, 7.758], [5.491, 1.182, 6.594], [4.264, 0.242, 13.329], [3.569, 3.083, 12.916], [1.443, 8.542, 16.238], [5.397, 9.994, 10.898], [7.615, 5.301, 9.0], [2.109, 6.927, 8.738], [10.08, 1.79, 8.594], [6.178, 6.791, 10.75], [6.416, 6.373, 9.208], [4.412, 10.348, 8.556], [3.906, 3.559, 8.077], [4.159, 0.345, 7.02], [6.821, 7.863, 15.996], [7.265, 1.135, 13.773], [9.396, 4.462, 7.318], [0.89, 0.222, 10.46], [2.875, 9.228, 11.611], [6.806, 7.455, 6.711], [1.114, 6.364, 7.606], [6.284, 1.548, 9.091], [2.072, 2.208, 9.194], [2.573, 7.153, 5.576], [4.028, 4.717, 9.198], [5.128, 5.672, 8.545], [0.227, 2.717, 11.034], [10.179, 7.548, 9.64], [6.64, 1.864, 7.525], [7.368, 5.939, 6.456], [6.316, 6.118, 13.363], [1.648, 10.092, 16.516], [4.276, 1.691, 10.721], [5.824, 6.925, 16.881], [9.496, 8.738, 6.783], [3.752, 9.564, 6.128], [1.523, 3.654, 7.084], [1.354, 9.852, 11.763], [0.652, 1.742, 9.848], [4.439, 4.241, 10.683], [0.493, 5.216, 5.388], [6.214, 7.115, 18.468], [6.892, 3.44, 7.248], [8.579, 3.442, 13.288], [9.544, 8.254, 8.344], [1.056, 6.641, 6.014], [9.707, 6.391, 10.525], [5.213, 8.348, 12.772], [9.332, 8.99, 14.249], [3.296, 7.754, 7.992], [2.926, 1.389, 6.867], [8.011, 1.134, 7.128], [0.065, 8.761, 11.918], [4.618, 2.963, 11.664], [10.473, 7.84, 5.831], [5.292, 7.533, 6.096], [9.605, 1.288, 7.1], [10.063, 10.273, 6.718], [5.118, 0.646, 9.792], [0.107, 3.94, 6.38], [7.954, 8.522, 6.241], [10.096, 2.412, 5.992], [6.427, 7.304, 12.28], [3.076, 4.728, 20.0], [3.855, 8.307, 19.782], [1.945, 4.132, 22.795], [8.664, 0.631, 24.177], [4.906, 4.114, 20.318], [4.663, 7.637, 22.601], [3.418, 0.633, 24.186], [6.078, 2.383, 23.076], [6.622, 4.353, 19.105], [3.483, 1.577, 17.65], [1.208, 3.85, 16.096], [9.915, 4.135, 22.591], [1.531, 2.515, 18.228], [9.914, 0.634, 22.594], [4.714, 2.386, 24.553], [4.901, 0.288, 18.454], [4.663, 0.637, 22.599], [0.831, 5.883, 23.076], [9.712, 6.526, 13.362], [1.344, 5.107, 17.744], [4.534, 3.167, 18.411], [9.912, 7.634, 22.592], [1.944, 7.635, 22.796], [6.56, 3.447, 14.921], [9.962, 2.386, 24.551], [7.522, 9.384, 24.6], [7.521, 5.879, 24.606], [5.548, 7.716, 20.327], [6.078, 9.383, 23.078], [9.768, 3.198, 16.148], [9.784, 0.89, 19.062], [2.271, 2.384, 24.612], [8.12, 5.663, 18.866], [1.174, 0.699, 19.876], [0.664, 2.457, 20.84], [2.272, 9.384, 24.611], [8.773, 6.139, 17.102], [3.416, 7.633, 24.188], [7.193, 0.633, 22.785], [4.664, 4.141, 22.601], [1.943, 0.633, 22.798], [0.748, 9.472, 20.894], [0.831, 2.383, 23.08], [5.877, 2.281, 20.873], [9.317, 1.552, 17.214], [4.281, 7.142, 16.498], [9.963, 9.38, 24.551], [8.667, 7.63, 24.178], [1.202, 4.174, 19.556], [7.52, 2.381, 24.6], [4.885, 0.542, 20.365], [10.248, 7.665, 20.489], [0.83, 9.382, 23.08], [2.711, 1.623, 14.11], [7.194, 4.133, 22.786], [7.686, 2.376, 18.014], [5.758, 5.828, 20.986], [1.022, 2.654, 14.129], [7.19, 7.631, 22.793], [3.416, 4.133, 24.187], [9.962, 5.881, 24.548], [8.666, 4.131, 24.176], [3.096, 1.304, 20.064], [2.025, 10.36, 18.104], [4.713, 5.884, 24.563], [2.989, 2.901, 15.861], [2.27, 5.884, 24.607], [6.138, 3.272, 17.176], [0.283, 0.394, 16.181], [9.528, 4.326, 19.428], [4.715, 9.386, 24.557], [6.076, 5.881, 23.084], [1.444, 0.275, 13.092], [6.073, 5.311, 16.544], [4.157, 5.188, 14.598], [8.162, 0.172, 16.407], [9.358, 8.507, 16.632], [2.453, 7.292, 18.121], [6.101, 2.998, 12.291], [8.359, 7.158, 20.121], [9.715, 0.979, 13.865], [2.936, 0.319, 15.817], [6.148, 9.517, 20.94], [7.873, 8.088, 12.296], [0.158, 7.971, 18.611], [0.765, 5.998, 20.781], [6.028, 10.251, 15.292], [0.392, 4.514, 12.486], [8.578, 2.482, 20.552], [1.579, 5.19, 14.731], [8.096, 5.392, 14.872]]}, "structure_after_r2SCAN": {"cell_angstrom": [10.5, 10.5, 30.0], "elements": "Si Si O O Si O Si O Si Si O O O O O O Si O O Si O O Si O O O O O Si O O O O Si O O Si Si O O Si O Si Si O O Si Si O O O O O O Si O O O O O O O Si O O Si O Si Si O O Si O O O Hf Hf O Hf Hf O Hf Hf O O O O O O Hf O O O O O O O O O Hf Hf O O O Hf Hf O O O Hf O O O O Hf O Hf O O Hf Hf O Hf Hf Hf Hf O O O O O Hf O Hf O O O O O Hf O O O Hf O O Sr O Ac Ac O O Sr O O O O O Ac Ac Ac O Ac", "tags": "1010111100011110001000011011000000011001111000111010100111000110000100011122122211121221221112212221211211121222212111221211212111222211212111221111111111111111111", "positions_angstrom": [[9.232, 8.13, 12.66], [3.743, 7.962, 6.428], [5.049, 1.818, 16.075], [6.683, 7.696, 8.323], [4.333, 9.589, 12.045], [1.313, 7.95, 9.649], [7.058, 2.68, 13.391], [2.678, 5.61, 9.505], [7.82, 4.75, 7.481], [2.595, 2.684, 7.758], [5.491, 1.182, 6.594], [4.152, 0.241, 13.157], [3.535, 3.092, 12.787], [1.38, 8.629, 15.861], [5.412, 9.986, 10.867], [7.615, 5.301, 9.0], [2.109, 6.927, 8.738], [10.08, 1.79, 8.594], [6.02, 6.777, 10.695], [6.416, 6.373, 9.208], [4.412, 10.348, 8.556], [3.906, 3.559, 8.077], [4.159, 0.345, 7.02], [6.8, 7.834, 15.605], [7.234, 1.126, 13.724], [9.396, 4.462, 7.318], [0.967, 0.097, 10.142], [2.866, 9.114, 11.434], [6.806, 7.455, 6.711], [1.114, 6.364, 7.606], [6.284, 1.548, 9.091], [2.072, 2.208, 9.194], [2.573, 7.153, 5.576], [4.028, 4.717, 9.198], [5.128, 5.672, 8.545], [0.169, 2.459, 11.077], [10.202, 7.734, 9.788], [6.64, 1.864, 7.525], [7.368, 5.939, 6.456], [6.221, 6.061, 13.221], [1.517, 10.166, 16.221], [4.195, 1.661, 10.625], [5.739, 6.987, 16.499], [9.496, 8.738, 6.783], [3.752, 9.564, 6.128], [1.523, 3.654, 7.084], [1.363, 9.773, 11.469], [0.666, 1.67, 9.798], [4.457, 4.233, 10.653], [0.493, 5.216, 5.388], [6.086, 7.226, 18.093], [6.892, 3.44, 7.248], [8.484, 3.432, 13.033], [9.544, 8.254, 8.344], [1.056, 6.641, 6.014], [9.844, 6.338, 10.392], [5.1, 8.31, 12.714], [9.35, 9.246, 13.768], [3.296, 7.754, 7.992], [2.926, 1.389, 6.867], [8.011, 1.134, 7.128], [-0.18, 8.721, 11.371], [4.584, 2.915, 11.569], [10.473, 7.84, 5.831], [5.292, 7.533, 6.096], [9.605, 1.288, 7.1], [10.063, 10.273, 6.718], [5.121, 0.636, 9.777], [0.107, 3.94, 6.38], [7.954, 8.522, 6.241], [10.096, 2.412, 5.992], [6.297, 7.282, 12.204], [2.954, 4.928, 19.567], [3.69, 8.3, 19.423], [1.821, 4.335, 22.412], [8.54, 0.834, 23.794], [4.769, 4.3, 19.951], [4.539, 7.84, 22.218], [3.294, 0.836, 23.803], [5.955, 2.585, 22.693], [6.494, 4.468, 18.769], [3.345, 1.687, 17.341], [1.036, 3.849, 15.78], [9.791, 4.338, 22.208], [1.432, 2.616, 17.925], [9.79, 0.837, 22.211], [4.59, 2.589, 24.17], [4.794, 0.352, 18.099], [4.54, 0.84, 22.216], [0.707, 6.086, 22.693], [9.603, 6.674, 13.228], [1.146, 5.164, 17.376], [4.408, 3.248, 18.128], [9.788, 7.837, 22.208], [1.82, 7.838, 22.413], [6.478, 3.474, 14.704], [9.838, 2.588, 24.168], [7.398, 9.587, 24.217], [7.397, 6.082, 24.222], [5.418, 7.882, 19.938], [5.954, 9.586, 22.695], [9.592, 3.216, 15.853], [9.683, 1.046, 18.727], [2.147, 2.586, 24.229], [7.955, 5.833, 18.626], [1.062, 0.866, 19.515], [0.57, 2.637, 20.487], [2.148, 9.587, 24.228], [8.639, 6.186, 16.883], [3.292, 7.836, 23.805], [7.069, 0.836, 22.402], [4.54, 4.343, 22.218], [1.82, 0.836, 22.415], [0.615, 9.653, 20.542], [0.707, 2.586, 22.697], [5.77, 2.488, 20.52], [9.119, 1.517, 16.872], [4.224, 7.31, 16.076], [9.839, 9.582, 24.168], [8.543, 7.832, 23.794], [1.037, 4.338, 19.22], [7.396, 2.584, 24.216], [4.804, 0.754, 19.989], [10.143, 7.862, 20.09], [0.706, 9.585, 22.696], [2.6, 1.634, 13.884], [7.07, 4.336, 22.403], [7.534, 2.407, 17.714], [5.681, 6.008, 20.603], [0.926, 2.63, 13.88], [7.066, 7.834, 22.41], [3.292, 4.336, 23.804], [9.838, 6.083, 24.165], [8.543, 4.333, 23.792], [2.997, 1.424, 19.719], [1.891, 10.457, 17.799], [4.589, 6.087, 24.18], [2.856, 2.97, 15.583], [2.146, 6.087, 24.224], [6.014, 3.345, 16.89], [0.146, 0.451, 15.863], [9.39, 4.507, 19.149], [4.591, 9.588, 24.174], [5.952, 6.084, 22.701], [1.358, 0.174, 12.789], [5.891, 5.362, 16.228], [4.049, 5.196, 14.333], [7.989, 0.013, 16.323], [9.323, 8.488, 16.145], [2.355, 7.308, 17.722], [6.083, 2.858, 12.103], [8.241, 7.402, 19.781], [9.659, 1.12, 13.299], [2.821, 0.39, 15.553], [5.979, 9.695, 20.57], [7.715, 8.095, 12.067], [0.077, 8.105, 18.223], [0.657, 6.185, 20.411], [5.827, 10.227, 15.221], [0.21, 4.602, 12.176], [8.447, 2.609, 20.185], [1.388, 5.189, 14.398], [8.054, 5.343, 14.706]]}, "run_times": ["melt and quench of 2 cells with the learned potential PET-MAD, 64 runs (163 atoms): 2,123 to 6,211 s each on 4 vCPUs (AMD EPYC, Intel Xeon).", "r²SCAN relaxation, 128 runs (163 atoms): 343 to 2,501 s each on 16 vCPUs (AMD EPYC, Intel Xeon).", "HSE06 single point, 4 runs (163 atoms): 776 to 2,224 s each on 16 vCPUs (AMD EPYC, Intel Xeon)."]}